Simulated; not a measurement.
{"material": "amorphous In₇₅Hf₂₀Ga₅ oxide", "nominal_atomic_percent": {"Ga": 1.92, "Hf": 7.69, "In": 28.85, "O": 61.54}, "how_its_cells_were_made": "The learned potential PET-MAD-S 1.6 cooled 6 melts of about 104 atoms (starting temperature 3100 to 3600 K) at 68 to 240 K/ps, with its pressure corrected to DFT's, to 45% of their starting temperature, and then to 300 K in a few ps. VASP, in r²SCAN+rVV10 without spin, then relaxed each glass's atoms and volume at 0 K. Springs kept the hot anions from pairing. So fast a quench leaves more disorder than a real glass has, and the composition may really crystallise or unmix.", "cells": 6, "density": {"method": "The volume that VASP's r²SCAN+rVV10 gave after the learned potential's quench.", "known_error": "It was 4% from the measured density (root mean square) in 45 oxide glasses and dense films.", "g_per_cm3": 7.39}, "thermal_conductivity": {"method": "Calculated by the harmonic theory of Allen and Feldman, in r²SCAN+rVV10 without spin, by our plane-wave PAW DFT code. That relaxed each cell's atoms again at its volume, to 0.003 eV/Å, and found its force constants by perturbation theory, at 500 eV and Γ. They were interpolated to 4×4×4 wavevectors, with the long-ranged forces of the Born charges. A mode's diffusivity sums its couplings to the others by the heat flux, and we gave that sum's delta function a Gaussian's standard deviation of 0.94 to 1 meV, which is four spacings of the lower half of the modes. The modes have Bose–Einstein statistics, and the structure is frozen at every temperature. Anharmonicity, the long free paths of sound waves, any electrons' heat and a film's interfaces are left out.", "known_error": "It usually reads low, and it failed its check on films. For about 55 bulk oxide glasses at room temperature, it gave a median 0.8 of the measured value, and 0.65 to 1.1 for eight in ten. About a quarter of those were measured as diffusivities, which we multiplied by our own heat capacities. For 19 oxide and nitride films the median was 0.8 too, but that range was 0.5 to 1.6, and it predicted the changes between one laboratory's films no better than assuming none. In–Zn and In–Ga–Zn oxides read 0.45 to 0.75, and no oxide of Hf or Zr could be checked. Other temperatures are nearly unchecked, and the cold values can be much lower still, as Si₃N₄'s was at 100 K.", "numerical_tests": "In tests on three to fourteen oxide cells each, other k-points, a higher cutoff or HSE06 moved the value at 300 K by under 2%. Twice the atoms moved Al₂O₃'s by 2%, and SiO₂'s by −1 ± 8%. VASP's force constants, with our own sum, agreed within 3% in two cells.", "cautions": ["Some of these results are doubtful; see the notes after them."], "at_300_k_w_per_m_k": 0.812, "its_standard_error_over_the_cells": 0.004, "by_cell_at_300_k_w_per_m_k": {"1": 0.817, "2": 0.803, "3": 0.818, "4": 0.817, "5": 0.82, "6": 0.794}, "thermal_diffusivity_at_300_k_mm2_per_s": 0.324, "by_temperature_w_per_m_k": {"100 K": 0.447, "150 K": 0.592, "200 K": 0.693, "250 K": 0.763, "300 K": 0.812, "400 K": 0.87, "500 K": 0.901, "600 K": 0.92}, "notes_on_the_results": {"cautions": ["In cell 5, the Bragg reflections are near or over our limit for a glass, so there may be some crystalline order."]}}, "minimum_thermal_conductivity": {"method": "Cahill and Pohl's formula, for comparison, with the speeds of sound from Voigt's averages of VASP's r²SCAN+rVV10 elastic constants. For those a learned potential proposed how the ions follow a strain.", "known_error": "For about 75 oxides and nitrides, the value at 300 K was a median 1.0 times the measured one, and 0.7 to 1.6 for eight in ten. Such cells' Young's moduli average about a fifth under the measured ones, so the speeds are probably a tenth low.", "longitudinal_and_transverse_speeds_km_per_s": [4.87, 2.47], "at_300_k_w_per_m_k": 0.89, "at_high_temperature_w_per_m_k": 0.98}, "thermodynamics": {"method": "Our harmonic sums over the same r²SCAN+rVV10 modes of our DFT code, at constant volume.", "known_error": "They weren't checked against measurements. They leave out anharmonicity, expansion, the glass transition and the configurational entropy.", "heat_capacity_j_per_g_k": {"100 K": 0.153, "150 K": 0.222, "200 K": 0.274, "250 K": 0.312, "300 K": 0.339, "400 K": 0.372, "500 K": 0.391, "600 K": 0.402}, "vibrational_entropy_at_300_k_j_per_k_and_mole_of_atoms": 22.1, "zero_point_energy_mev_per_atom": 61.7}, "vibrations": {"method": "Our sums over the same harmonic r²SCAN+rVV10 modes and Allen–Feldman diffusivities of our DFT code, with the cells pooled. A participation ratio is 1 where all atoms share a mode's energy equally.", "known_error": "They weren't checked against measurements. In four cells of various glasses, VASP's wavenumbers agreed within about 5 cm⁻¹ (root mean square). So small a cell describes the lowest band poorly, and overstates a localised mode's participation ratio.", "columns": ["per cent of the modes", "their mean diffusivity in mm²/s", "per cent of the conductivity at 300 K", "their mean participation ratio at Γ", "per cent of the infrared intensity at Γ, by the Born charges of every cell"], "by_wavenumber_per_cm": {"0 to 50": [1.9, 0.859, 6.2, 0.21, 0.3], "50 to 100": [9.9, 0.459, 17.5, 0.28, 1.4], "100 to 150": [12.1, 0.403, 18.6, 0.31, 2.4], "150 to 200": [10.0, 0.372, 13.8, 0.35, 4.8], "200 to 250": [8.4, 0.256, 7.7, 0.35, 5.6], "250 to 300": [7.0, 0.212, 5.0, 0.32, 10.6], "300 to 350": [6.7, 0.24, 5.2, 0.28, 12.8], "350 to 400": [6.7, 0.287, 5.8, 0.28, 14.4], "400 to 450": [6.6, 0.286, 5.3, 0.27, 16.8], "450 to 500": [6.8, 0.282, 5.0, 0.28, 10.8], "500 to 550": [6.3, 0.257, 3.9, 0.27, 7.8], "550 to 600": [5.9, 0.237, 3.0, 0.24, 5.0], "600 to 650": [4.8, 0.208, 2.0, 0.2, 3.1], "650 to 700": [3.4, 0.135, 0.8, 0.12, 2.3], "700 to 750": [2.3, 0.062, 0.2, 0.06, 1.4], "750 to 800": [1.0, 0.026, 0.0, 0.04, 0.7], "800 to 850": [0.1, 0.004, 0.0, 0.02, 0.1]}}, "dielectric_response": {"method": "Perturbation theory in r²SCAN+rVV10 by our DFT code, on a shifted 2×2×2 mesh, with the ions' part from the harmonic modes at Γ. One soft mode can dominate that part in a cell, so these are medians over every cell.", "known_error": "These weren't themselves checked against measurements. In 356 oxide cells both constants were a median 2% above those of a method in VASP, whose static constant erred by about 25% against measured oxides. That one was 1.6 to 1.8 times too high for five of nine films with much La or Zr, and only 0.4 to 0.6 of the four highest measured constants, those of Nb₂O₅, SrTa₂O₆, LaLuO₃ and a bismuth borate.", "electronic_dielectric_constant": 4.37, "static_dielectric_constant": 17.5, "mean_born_charges_e": {"Ga": 3.01, "Hf": 4.86, "In": 3.31, "O": -2.25}}, "notes_on_the_results": {"remarks": ["1 of the 6 melts showed Bragg peaks at first, and ended amorphous only when cooled again, faster."]}, "run_times": ["r²SCAN+rVV10 relaxation, perturbation theory with a field and Allen–Feldman sums in our DFT code, 6 runs (104 atoms): 689 to 1,035 s each on 16 vCPUs (AMD EPYC)."]}